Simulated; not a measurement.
{"formula": "Li4CoFe3(PO4)4", "space_group": "Pm", "property": "relaxed structure and formation energy", "method": {"name": "r²SCAN+U (U = 2.3 eV on Co and 2.5 eV on Fe)", "program": "dft", "known_error": "On oxides and halides with a U in our tests, it missed measured formation enthalpies by 0.03 eV per atom and volumes by 1% on average. Its competing phases and elements may have used any of our builds. Put on one zero, their energies agreed within 0.13 meV per atom in nine of ten, but about one magnetic run in fifty ended in another state."}, "notes": ["A learned potential took the relaxation's first steps, and DFT finished it. No distortion of lower symmetry was looked for, except any that an order of spins or orbitals brings, so the crystal may be unstable against one.", "The hull is built from a list of measured and predicted phases of these elements, in the same method. Most of those were relaxed by a learned potential and then loosely by DFT, which in a few left the potential's cell as it was.", "The energies of the metals with a U, and of O₂, F₂ and Cl₂, each have a shift that is fitted to measured formation enthalpies.", "A label such as Li1 counts that element's sites, in the structure's order.", "The formation energy is relative to bcc Li, Co's fitted energy, Fe's fitted energy, black P (measured enthalpies usually start from red P or else from white P, which lies higher) and O₂'s fitted energy.", "Our list of phases has no other structure of this formula, so none was compared.", "The relaxed crystal is itself among the listed phases, one from the Materials Project.", "In our tests on oxides, the gap in r²SCAN with a U missed measured ones by 0.5 eV on average, and was about as often too wide as too narrow.", "r²SCAN+U can choose the wrong magnetic order, or give one to a crystal that really has none."], "caution": "Some of these results are doubtful; see the notes after them.", "structure": {"cell": {"a": 4.692, "b": 5.99, "c": 10.281, "beta": 90.09}, "sites": [["Li", "2c", 0, 0.2509, 0], ["Li", "2c", 0.4988, 0.2507, 0.4963], ["Co", "1a", 0.5197, 0, 0.2162], ["Fe", "1a", 0.9708, 0, 0.7178], ["Fe", "1b", 0.0284, 0.5, 0.2789], ["Fe", "1b", 0.4716, 0.5, 0.7804], ["P", "1a", 0.0811, 0, 0.4029], ["P", "1a", 0.4166, 0, 0.9063], ["P", "1b", 0.5847, 0.5, 0.0933], ["P", "1b", 0.9158, 0.5, 0.592], ["O", "1a", 0.2056, 0, 0.5415], ["O", "1a", 0.2902, 0, 0.0447], ["O", "1a", 0.7411, 0, 0.905], ["O", "1a", 0.7568, 0, 0.3992], ["O", "1b", 0.2405, 0.5, 0.5933], ["O", "1b", 0.26, 0.5, 0.0935], ["O", "1b", 0.7116, 0.5, 0.9549], ["O", "1b", 0.7889, 0.5, 0.4538], ["O", "2c", 0.2175, 0.2034, 0.3317], ["O", "2c", 0.2832, 0.2041, 0.8347], ["O", "2c", 0.7176, 0.2948, 0.1644], ["O", "2c", 0.7829, 0.2957, 0.6635]], "relaxed_in": "r²SCAN+U (U = 2.3 eV on Co and 2.5 eV on Fe)", "before_relaxation": {"source": "a calculated one from the Materials Project", "space_group": "Pm", "cell": {"a": 4.741, "b": 6.06, "c": 10.401, "beta": 90.1}, "sites": [["Li", "2c", 0, 0.2498, 0], ["Li", "2c", 0.5002, 0.2497, 0.4991], ["Co", "1a", 0.5244, 0, 0.2193], ["Fe", "1a", 0.9744, 0, 0.7181], ["Fe", "1b", 0.0251, 0.5, 0.2801], ["Fe", "1b", 0.474, 0.5, 0.7816], ["P", "1a", 0.0823, 0, 0.4043], ["P", "1a", 0.4177, 0, 0.9055], ["P", "1b", 0.5829, 0.5, 0.0949], ["P", "1b", 0.9175, 0.5, 0.5941], ["O", "1a", 0.2064, 0, 0.5431], ["O", "1a", 0.2938, 0, 0.0436], ["O", "1a", 0.7419, 0, 0.9021], ["O", "1a", 0.7579, 0, 0.4019], ["O", "1b", 0.2419, 0.5, 0.597], ["O", "1b", 0.2582, 0.5, 0.0968], ["O", "1b", 0.7062, 0.5, 0.956], ["O", "1b", 0.7936, 0.5, 0.4558], ["O", "2c", 0.2171, 0.2038, 0.3336], ["O", "2c", 0.2829, 0.2038, 0.834], ["O", "2c", 0.717, 0.2958, 0.1654], ["O", "2c", 0.7829, 0.2962, 0.6651]]}}, "values": {"formation_energy_eV_per_atom": -2.343, "energy_above_hull_meV_per_atom": 1, "band_gap_eV": 2.55, "gap_is_direct": false, "least_direct_gap_eV": 2.65, "density_g_per_cm3": 3.64, "volume_Å3_per_atom": 10.32, "magnetic_order": "ferrimagnetic", "kind_of_order_is_decided_in_this_method": true, "net_moment_μB_per_formula_unit": 1.0, "dimensions_of_bonding": 3, "is_polar": true, "nearest_neighbours_Å": {"P–O": 1.52, "Co–O": 2.06, "Fe–O": 2.06, "Li–O": 2.07}, "neighbours": {"Li1 and Li2": "6 O at 2.07 to 2.19 Å [LiO₆ octahedron, angles 71 to 109°]", "Co": "6 O at 2.06 to 2.22 Å [CoO₆ octahedron, angles 67 to 118°]", "Fe1, Fe2 and Fe3": "6 O at 2.06 to 2.25 Å [FeO₆ octahedron, angles 66 to 119°]", "P1, P2, P3 and P4": "4 O at 1.52 to 1.56 Å", "O1, O3, O5, O6, O7 and O8": "1 P at 1.52 to 1.54 Å, 2 Li at 2.07 to 2.17 Å and 1 Fe at 2.12 to 2.21 Å", "O2 and O4": "1 P at 1.52 to 1.54 Å, 1 Co at 2.06 to 2.18 Å and 2 Li at 2.08 to 2.17 Å", "O9 and O11": "1 P at 1.56 Å, 1 Fe at 2.06 to 2.24 Å, 1 Li at 2.16 to 2.17 Å and 1 Co at 2.07 to 2.22 Å", "O10 and O12": "1 P at 1.56 Å, 2 Fe at 2.06 to 2.25 Å and 1 Li at 2.18 to 2.19 Å"}, "shortest_distances_of_other_pairs_Å": {"Li–Li": 2.98, "Li–Fe": 3.23, "Li–Co": 3.25, "Co–Fe": 3.83, "Fe–Fe": 3.86}, "lowest_mixture_of_other_formulas": [{"formula": "LiFePO4", "space_group": "Pnma", "share_of_atoms": 0.75, "formation_energy_eV_per_atom": -2.363, "structure_is_from": "the Materials Project"}, {"formula": "LiCoPO4", "space_group": "Pnma", "share_of_atoms": 0.25, "formation_energy_eV_per_atom": -2.282, "structure_is_from": "the Materials Project"}], "energy_above_that_mixture_meV_per_atom": 1}, "notes_on_the_results": {"notes": ["Through its 6 O, Li1 shares edges with 2 Li, 2 Fe and 2 P, and corners with 2 Co, 2 Fe and 2 P. Through its 6 O, Li2 shares edges with 2 Li, 1 Co, 1 Fe and 2 P, and corners with 4 Fe and 2 P. Through its 6 O, Co shares edges with 2 Li and 1 P, and corners with 4 Li, 4 Fe and 4 P. Through their 6 O, Fe1 and Fe3 each share edges with 2 Li and 1 P, and corners with 4 Li, 4 Fe (Fe–O–Fe 127°) and 4 P. Through its 6 O, Fe2 shares edges with 2 Li and 1 P, and corners with 4 Li, 4 Co and 4 P. Through its 4 O, each P shares edges with 2 Li, 0 to 1 Co and 0 to 1 Fe, and corners with 2 Li, 0 to 2 Co and 2 to 4 Fe.", "Occupations of the d shells' natural orbitals, out of 1 for each spin, with U = 2.3 eV on Co and 2.5 eV on Fe: Co, majority 1.00 × 5 and minority 1.00, 0.99, 0.10, 0.09, 0.04; Fe1, majority 1.00 × 3, 0.99 × 2 and minority 0.99, 0.09 × 2, 0.04, 0.03; Fe2, majority 1.00 × 3, 0.99 × 2 and minority 0.99, 0.09 × 2, 0.04, 0.03; Fe3, majority 1.00 × 3, 0.99 × 2 and minority 0.99, 0.09 × 2, 0.04, 0.03.", "The electrons with a U may settle in several states, and this is the lowest that a search found in this cell.", "The band gap runs from the top of the valence bands at the zone-boundary point k = (0.5, 0.5, 0) in the minority spin to the bottom of the conduction bands at the zone-boundary point k = (0, 0, 0.5) in the other. The least direct gap within one spin lies at the zone-boundary point k = (0.5, 0, 0). Here k is in the reciprocal axes of the conventional cell."]}, "run_times": {"relaxation_and_ground_state": ["The learned potential PET-OMat, first guess at the structure, which DFT may not use (28 atoms): 8 s on 4 vCPUs (AMD EPYC).", "r²SCAN+U single point, 44 runs (spin-polarised): from 7 s (28 atoms, 36 k-points, light settings) to 66 s (56 atoms, 70 k-points) on 16 vCPUs, summing to 15 min.", "r²SCAN+U single point, 3 runs (28 atoms, light settings): from 15 s (36 k-points) to 25 s (16 k-points, spin-polarised) on 4 vCPUs (Intel Xeon), summing to 64 s.", "r²SCAN+U search for the lowest filling of the orbitals, 2 runs (28 atoms, 12 k-points, spin-polarised, light settings): 54 s to 12 min each on 4 vCPUs (Intel Xeon).", "r²SCAN+U relaxation (28 atoms, 36 k-points, spin-polarised, 6 steps): 16 s on 16 vCPUs (AMD EPYC).", "r²SCAN+U single point with band energies, 2 runs (28 atoms, 140 k-points, spin-polarised): 33 s (bands at 95 k-points) and 62 s (bands at 34 k-points) on 16 vCPUs.", "Together these used 5.3 vCPU-hours."]}}